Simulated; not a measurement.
{"formula": "Y3RhGe3", "space_group": "C2/m", "property": "band gap", "method": {"name": "HSE06, without phonons or spin–orbit coupling", "program": "dft", "known_error": "In our tests HSE06 closed several narrow gaps, of up to 0.3 eV, and an optical one of 0.75 eV. A zero can also be false where the real crystal has a lower symmetry."}, "values": {"band_gap_eV": 0.0}, "structure": {"cell": {"a": 10.745, "b": 4.258, "c": 13.832, "beta": 110.21}, "sites": [["Y", "4i", 0.0277, 0, 0.3801], ["Y", "4i", 0.0989, 0, 0.9208], ["Y", "4i", 0.2401, 0, 0.2291], ["Rh", "4i", 0.2563, 0, 0.5862], ["Ge", "4i", 0.3673, 0, 0.4516], ["Ge", "4i", 0.3739, 0, 0.9232], ["Ge", "4i", 0.4606, 0, 0.7618]], "relaxed_in": "r²SCAN", "starting_structure": "a calculated one from the Alexandria database"}, "ground_state": {"method": "r²SCAN", "program": "dft", "energy_above_hull_meV_per_atom": 2, "band_gap_eV": 0.0, "magnetic_order": "none"}, "run_times": {"this_property": ["HSE06 single point with band energies (14 atoms, 64 k-points, bands at 9 k-points): 53 s on 16 vCPUs (AMD EPYC)."]}}